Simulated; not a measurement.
{"formula": "C22H24Cl2N2O4", "space_group": "P-1", "property": "Bader charges", "method": {"name": "r²SCAN+rVV10, with Bader's analysis of the density", "program": "our DFT code", "known_error": "In our tests on over 100 crystals, our DFT code's and VASP's mean charges of an element differed by 0.01 e in the median, and by about 0.3 e at most, in perchlorates, where our DFT code's match a calculation with all the electrons."}, "notes": ["Sites are numbered by element in the order of the structure's list, and are given only where an element's atoms differ by 0.05 e or more.", "A Bader charge is not an oxidation state: in a salt it's usually smaller, and in an alloy it also counts how the atoms share the space.", "Our own script averages the atoms' charges, and gives any maximum of the density on a bond between two like atoms of a non-metal or metalloid to those atoms."], "caution": "The crystal's structure or ground state is in some doubt; see the notes after the results.", "values": {"mean_charges_e": {"C": 0.25, "H": 0.11, "O": -1.21, "N": -1.37, "Cl": -0.28}, "charges_of_unlike_sites_e": {"C1": -0.01, "C2": -0.02, "C3": 0.95, "C4": 0.9, "C5": 0.48, "C6": 0.0, "C7": -0.02, "C8": 0.01, "C9": 0.0, "C10": 0.51, "C11": -0.04, "H1": 0.07, "H2": 0.04, "H3": 0.07, "H4": 0.09, "H5": 0.09, "H6": 0.04, "H7": 0.56, "H8": 0.11, "H9": 0.07, "H10": 0.05, "H11": 0.07, "H12": 0.05}, "mean_basin_volumes_Å3": {"C": 9.6, "H": 6.1, "O": 16.8, "N": 13.4, "Cl": 30.2}}, "structure": {"cell": {"a": 8.481, "b": 8.586, "c": 9.429, "alpha": 119.41, "beta": 116.13, "gamma": 88.46}, "sites": [["C", "2i", 0.0018, 0.0821, 0.1748], ["C", "2i", 0.1104, 0.6459, 0.2733], ["C", "2i", 0.1173, 0.0919, 0.9739], ["C", "2i", 0.1261, 0.1744, 0.1649], ["C", "2i", 0.2752, 0.684, 0.2647], ["C", "2i", 0.3231, 0.833, 0.2601], ["C", "2i", 0.3655, 0.5639, 0.7584], ["C", "2i", 0.4232, 0.2767, 0.7688], ["C", "2i", 0.4743, 0.8543, 0.2415], ["C", "2i", 0.47, 0.4222, 0.7578], ["C", "2i", 0.4789, -0.0117, 0.771], ["H", "2i", 0.0409, 0.7565, 0.2851], ["H", "2i", 0.0176, 0.5162, 0.1466], ["H", "2i", 0.1447, 0.6295, 0.3903], ["H", "2i", 0.2406, 0.9323, 0.2696], ["H", "2i", 0.2889, 0.5337, 0.6157], ["H", "2i", 0.27, 0.5615, 0.806], ["H", "2i", 0.3397, 0.4493, 0.258], ["H", "2i", 0.3063, 0.2644, 0.785], ["H", "2i", 0.3404, 0.9665, 0.7445], ["H", "2i", 0.431, 0.9823, 0.0881], ["H", "2i", 0.4577, 0.7001, 0.848], ["H", "2i", 0.5013, 0.8625, 0.6761], ["O", "2i", 0.2155, 0.1851, 0.963], ["O", "2i", 0.2467, 0.3182, 0.2997], ["N", "2i", 0.3815, 0.5635, 0.2579], ["Cl", "2i", 0.0119, 0.1715, 0.3898]], "relaxed_in": "r²SCAN+rVV10", "starting_structure": "a measured one from the Crystallography Open Database"}, "ground_state": {"method": "r²SCAN+rVV10", "program": "our DFT code", "energy_above_hull_meV_per_atom": 215, "magnetic_order": "none"}, "notes_on_the_results": {"notes": ["The remaining notes are on the crystal's structure and ground state.", "The crystal's relaxation moved far from the starting structure.", "Its volume ends 9% smaller than in the measured structure from which it began. The calculation leaves out thermal and zero-point expansion.", "In our tests on crystals of molecules, so narrow a gap in r²SCAN+rVV10 was typically 25 to 40% narrower than HSE06's, which may itself be too narrow."]}, "run_times": {"this_property": ["Our DFT code, r²SCAN+rVV10 single point with Bader charges (54 atoms, 100 k-points): 33 s on 16 vCPUs (AMD EPYC)."]}}